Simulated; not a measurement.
{"formula": "K2MgHf2Se6", "space_group": "C2/m", "property": "band gap", "method": {"name": "HSE06, without phonons or spin–orbit coupling, but for the values that name the coupling", "program": "dft", "known_error": "In our tests on 150 semiconductors to which it gave 1 to 4 eV, HSE06 missed the measured gap by 0.3 eV on average, and was up to about 1 eV too narrow in ionic ones."}, "notes": ["The change that spin–orbit coupling makes to the gap is from HSE06 made self-consistent with it.", "In our tests on 16 gaps under 4 eV, HSE06 with the coupling was 0.2 eV narrower than measured on average, and it can be 1 eV narrower in an ionic crystal.", "Coordinates of k are in the reciprocal axes of the conventional cell."], "values": {"band_gap_eV": 2.12, "gap_type": "indirect", "valence_top_at": "Γ", "conduction_bottom_at": "zone-boundary point k = (0, 1, 0)", "least_direct_gap_eV": 2.66, "least_direct_gap_at": "zone-boundary point k = (0.5, 0.5, −0.5)", "band_gap_with_spin_orbit_eV": 1.93, "least_direct_gap_with_spin_orbit_eV": 2.54}, "structure": {"cell": {"a": 6.705, "b": 11.631, "c": 8.008, "beta": 105.83}, "sites": [["K", "4g", 0, 0.1638, 0], ["Mg", "2c", 0, 0, 0.5], ["Hf", "4h", 0, 0.333, 0.5], ["Se", "4i", 0.2799, 0, 0.3034], ["Se", "8j", 0.2349, 0.1699, 0.696]], "relaxed_in": "r²SCAN+rVV10", "starting_structure": "a calculated one from the Alexandria database"}, "ground_state": {"method": "r²SCAN+rVV10", "program": "dft", "energy_above_hull_meV_per_atom": 0, "band_gap_eV": 1.68, "band_gap_with_spin_orbit_eV": 1.51, "magnetic_order": "none"}, "run_times": {"this_property": ["HSE06 single point with band energies, 2 runs (11 atoms): 12 s (18 k-points, bands at 2 k-points) and 34 s (30 k-points, bands at 4 k-points) on 16 vCPUs.", "HSE06+SOC single point with band energies (11 atoms, 18 k-points, bands at 2 k-points): 60 s on 32 vCPUs (AMD EPYC).", "Together these used 44 vCPU-minutes."]}}